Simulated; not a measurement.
{"formula": "Li2FeV(PO4)2F2", "space_group": "P-1", "property": "relaxed structure and formation energy", "method": {"name": "r²SCAN+U (U = 2.5 eV on Fe and 1 eV on V)", "program": "dft", "known_error": "On oxides and halides with a U in our tests, it missed measured formation enthalpies by 0.03 eV per atom and volumes by 1% on average. Its competing phases and elements may have used any of our builds. Put on one zero, their energies agreed within 0.13 meV per atom in nine of ten, but about one magnetic run in fifty ended in another state."}, "notes": ["A learned potential took the relaxation's first steps, and DFT finished it. No distortion of lower symmetry was looked for, except any that an order of spins or orbitals brings, so the crystal may be unstable against one.", "The hull is built from a list of measured and predicted phases of these elements, in the same method. Most of those were relaxed by a learned potential and then loosely by DFT, which in a few left the potential's cell as it was.", "The energies of the metals with a U, and of O₂, F₂ and Cl₂, each have a shift that is fitted to measured formation enthalpies.", "In our tests on fluorides of Cr and Co, the method favoured the metal's higher valence by about 0.2 eV per metal atom, which bears on the energy above the hull.", "A label such as O1 counts that element's sites, in the structure's order.", "The relaxed crystal is itself among the listed phases, one from the Materials Project.", "Its gap is called direct or indirect in the zone of the magnetic cell, which is twice as large as the crystal's primitive cell and folds its bands.", "In our tests on oxides, the gap in r²SCAN with a U missed measured ones by 0.5 eV on average, and was about as often too wide as too narrow.", "r²SCAN+U can choose the wrong magnetic order, or give one to a crystal that really has none."], "caution": "Some of these results are doubtful; see the notes after them.", "values": {"formation_energy_eV_per_atom": -2.599, "energy_above_hull_meV_per_atom": 0, "band_gap_eV": 1.51, "gap_is_direct": false, "least_direct_gap_eV": 1.54, "density_g_per_cm3": 3.32, "volume_Å3_per_atom": 10.9, "magnetic_order": "antiferromagnetic", "kind_of_order_is_decided_in_this_method": true, "net_moment_μB_per_formula_unit": 0.0, "dimensions_of_bonding": 3, "is_polar": false, "nearest_neighbours_Å": {"P–O": 1.52, "Li–F": 1.89, "V–O": 1.94, "Fe–O": 1.96}, "neighbours": {"Li": "1 F at 1.89 Å and 4 O (1 at 2.03, 1 at 2.13 and 2 at 2.15 Å)", "Fe": "4 O (2 at 1.96 and 2 at 2.00 Å) and 2 F at 1.99 Å [FeO₄F₂ octahedron]", "V": "4 O (2 at 1.94 and 2 at 2.02 Å) and 2 F at 2.00 Å [VO₄F₂ octahedron, angles 84 to 96°]", "P": "4 O (1 at 1.52, 2 at 1.54 and 1 at 1.56 Å)", "O1": "1 P at 1.56 Å, 1 V at 2.02 Å and 2 Li at 2.15 Å", "O2": "1 P at 1.52 Å and 1 Fe at 1.96 Å (P–O–Fe 145°)", "O3": "1 P at 1.54 Å, 1 Fe at 2.00 Å and 1 Li at 2.03 Å", "O4": "1 P at 1.54 Å, 1 V at 1.94 Å and 1 Li at 2.13 Å", "F": "1 Li at 1.89 Å, 1 Fe at 1.99 Å and 1 V at 2.00 Å"}, "shortest_distances_of_other_pairs_Å": {"Li–Li": 2.97, "Li–V": 3.01, "Li–Fe": 3.37, "Fe–V": 3.64}, "lowest_mixture_of_other_formulas": [{"formula": "LiFe(PO4)F", "space_group": "P-1", "share_of_atoms": 0.5, "formation_energy_eV_per_atom": -2.458, "structure_is_from": "the Materials Project"}, {"formula": "LiV(PO4)F", "space_group": "P-1", "share_of_atoms": 0.5, "formation_energy_eV_per_atom": -2.739, "structure_is_from": "the Materials Project"}], "energy_above_that_mixture_meV_per_atom": 0}, "structure": {"cell": {"a": 5.145, "b": 5.311, "c": 7.283, "alpha": 106.95, "beta": 108.61, "gamma": 98.01}, "sites": [["Li", "2i", 0.2695, 0.6182, 0.6856], ["Fe", "1a", 0, 0, 0], ["V", "1b", 0, 0, 0.5], ["P", "2i", 0.3219, 0.6405, 0.2638], ["O", "2i", 0.1234, 0.6628, 0.3879], ["O", "2i", 0.2479, 0.7847, 0.1095], ["O", "2i", 0.3128, 0.3406, 0.1606], ["O", "2i", 0.3688, 0.2397, 0.5778], ["F", "2i", 0.1334, 0.9299, 0.7655]], "relaxed_in": "r²SCAN+U (U = 2.5 eV on Fe and 1 eV on V)", "before_relaxation": {"source": "a calculated one from the Alexandria database", "space_group": "P-1", "cell": {"a": 5.228, "b": 5.372, "c": 7.413, "alpha": 106.82, "beta": 108.67, "gamma": 97.88}, "sites": [["Li", "2i", 0.2735, 0.6181, 0.6836], ["Fe", "1a", 0, 0, 0], ["V", "1b", 0, 0, 0.5], ["P", "2i", 0.3213, 0.6409, 0.2633], ["O", "2i", 0.1297, 0.6654, 0.3903], ["O", "2i", 0.247, 0.7885, 0.1129], ["O", "2i", 0.3067, 0.3411, 0.1591], ["O", "2i", 0.3692, 0.2466, 0.5849], ["F", "2i", 0.1317, 0.9287, 0.7662]]}}, "notes_on_the_results": {"notes": ["Through its 4 O and 1 F, Li shares edges with 1 Li, 2 V and 1 P, and corners with 2 Fe and 2 P. Through its 4 O and 2 F, Fe shares corners with 4 Li, 2 V and 4 P. Through its 4 O and 2 F, V shares edges with 4 Li, and corners with 2 Fe and 4 P. Through its 4 O, P shares an edge with 1 Li, and corners with 2 Li, 2 Fe and 2 V.", "The formation energy is relative to bcc Li, Fe's fitted energy, V's fitted energy, black P (measured enthalpies usually start from red P or else from white P, which lies higher), O₂'s fitted energy and F₂'s fitted energy.", "Another structure of this formula, one from the Materials Project in space group P1, is level with the crystal, and has nearly the same volume.", "Occupations of the d shells' natural orbitals, out of 1 for each spin, with U = 2.5 eV on Fe and 1 eV on V: Fe, majority 1.00, 0.99 × 4 and minority 0.24, 0.19, 0.10, 0.08, 0.07; V, majority 0.99, 0.98, 0.26, 0.18, 0.14 and minority 0.21, 0.17, 0.10, 0.07, 0.06.", "The electrons with a U may settle in several states, and this is the lowest that a search found in this cell."]}, "run_times": {"relaxation_and_ground_state": ["The learned potential PET-OMat, first guess at the structure, which DFT may not use (16 atoms): 9 s on 4 vCPUs (Intel Xeon).", "r²SCAN+U single point, 18 runs (spin-polarised): from 8 s (32 atoms, 24 k-points, light settings) to 33 s (32 atoms, 135 k-points) on 16 vCPUs (AMD EPYC), summing to 4.5 min.", "r²SCAN+U single point, 6 runs (16 atoms, light settings): from 8 s (45 k-points) to 17 s (45 k-points, spin-polarised) on 4 vCPUs (AMD EPYC), summing to 83 s.", "r²SCAN+U search for the lowest filling of the orbitals, 2 runs (spin-polarised, light settings): 24 s (32 atoms, 12 k-points) and 68 s (16 atoms, 18 k-points) on 4 vCPUs (AMD EPYC).", "r²SCAN+U relaxation, 5 runs: from 16 s (16 atoms, 270 k-points, 2 steps) to 25 s (16 atoms, 60 k-points, 16 steps) on 16 vCPUs (AMD EPYC), summing to 1.8 min.", "r²SCAN+U single point with band energies, 2 runs (32 atoms, 135 k-points, spin-polarised): 45 s (bands at 61 k-points) and 49 s (bands at 115 k-points) on 16 vCPUs (AMD EPYC).", "Together these used 2.3 vCPU-hours."]}}